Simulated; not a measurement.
{"formula": "Y4Pd2Zn5", "space_group": "P2/m", "property": "electric field gradients and quadrupole couplings", "method": {"name": "r²SCAN", "program": "our DFT code", "known_error": "In our tests on 74 crystals, 83 quadrupole couplings of various elements lay typically 10% from the measured ones, and within 25% four times in five, though small ones can be far off."}, "notes": ["The gradients are for atoms at rest. Vzz is the tensor's principal value of largest size. A coupling is the size of eQVzz/h, for the isotope's tabulated quadrupole moment Q (Stone, IAEA, INDC(NDS)-0833, 2021). A site's number counts its element's sites in the structure's order.", "The gradient at Pd is what is left of large parts that cancel. In our repeats of gradients over 0.3 × 10²¹ V/m² that passed our other checks, our DFT code's and VASP's sizes differed by over a quarter at 3 of 36 sites of Pd and 12 of 55 of Pt."], "caution": "Some of these results are doubtful; see the notes after them.", "structure": {"cell": {"a": 7.064, "b": 3.617, "c": 9.079, "beta": 93.5}, "sites": [["Y", "2m", 0.2444, 0, 0.5577], ["Y", "2m", 0.3226, 0, 0.1274], ["Pd", "2n", 0.4335, 0.5, 0.3542], ["Zn", "1b", 0, 0.5, 0], ["Zn", "2n", 0.0537, 0.5, 0.295], ["Zn", "2n", 0.293, 0.5, 0.8418]], "relaxed_in": "r²SCAN", "starting_structure": "a guess, made by putting other elements into a known structure and scaling its cell"}, "values": {"sites": {"Y1": {"Vzz_1e21_V_per_m2": 2.05, "asymmetry": 0.3}, "Y2": {"Vzz_1e21_V_per_m2": 5.74, "asymmetry": 0.5}, "Pd": {"Vzz_1e21_V_per_m2": 13.0, "asymmetry": 0.54, "isotope": "105Pd", "quadrupole_coupling_size_MHz": 207, "highest_NQR_line_MHz": 59.0}, "Zn1": {"Vzz_1e21_V_per_m2": 8.87, "asymmetry": 0.67, "Vzz_axis": "along b", "isotope": "67Zn", "quadrupole_coupling_size_MHz": 26.2, "highest_NQR_line_MHz": 7.31}, "Zn2": {"Vzz_1e21_V_per_m2": 4.83, "asymmetry": 0.91, "Vzz_axis": "along b", "isotope": "67Zn", "quadrupole_coupling_size_MHz": 14.2, "highest_NQR_line_MHz": 3.83}, "Zn3": {"Vzz_1e21_V_per_m2": 4.72, "asymmetry": 0.84, "Vzz_axis": "along b", "isotope": "67Zn", "quadrupole_coupling_size_MHz": 13.9, "highest_NQR_line_MHz": 3.78}}}, "ground_state": {"method": "r²SCAN", "program": "our DFT code", "energy_above_hull_meV_per_atom": 128, "magnetic_order": "none"}, "notes_on_the_results": {"notes": ["At Y1, Y2 and Pd, a coarser mesh of k-points may change the gradient by up to a quarter, or by 0.04 × 10²¹ V/m² where it is small.", "Where the asymmetry is near 1, Vzz's sign and axis say little."]}, "run_times": {"this_property": ["Our DFT code, r²SCAN single point with electric field gradients, 2 runs (11 atoms): 15 s (360 k-points) and 25 s (810 k-points) on 16 vCPUs (Intel Xeon)."]}}